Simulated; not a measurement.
{"material": "A free film of monoclinic (P2₁/c) HfO2 with (111) faces, 6 layers of cations thick, at its crystal's own lattice, bare, doped with 1 × (2 La for Hf and 1 O vacancy) in the cell", "series": ["A free film of HfO2, 6 layers of cations thick, with 4 in each, at its crystal's own lattice, doped with 1 × (2 La for Hf and 1 O vacancy) in the cell. What changes is the phase and its face.", "A free film of monoclinic (P2₁/c) HfO2 with (111) faces, 6 layers of cations thick, at its crystal's own lattice, bare, doped with 1 × (a dopant's neutral group) in the cell. What changes is the dopant.", "A free film of a compound in the phase monoclinic (P2₁/c) with (111) faces, 6 layers of cations thick, at its crystal's own lattice, bare, doped with 1 × (2 La for the host's cation and 1 O vacancy) in the cell. What changes is the compound."], "method": "Plane-wave PAW DFT in VASP 6.6.1, with static nuclei and a 600 eV cutoff, on a neutral periodic film of Hf22La2O47 with 14 Å of vacuum and a dipole correction. It was cut from the crystal's r²SCAN+rVV10 structure (indexed on a cell of 5.087, 5.183 and 5.249 Å at 90.0°, 99.3° and 90.0°), with a face of 7.262 × 7.377 Å at 114.9°. Energies are on a 1×2 k-mesh that is shifted off Γ. Levels are on a 2×2 one with Γ, which can miss a band's edge, and so are HSE06's energies, as differences from r²SCAN+rVV10's. One-shot HSE06 is HSE06's energy and levels on r²SCAN+rVV10's orbitals, without self-consistency. There is no vibrational energy, substrate or electrode. The cell has 24 cation sites, 4 in each layer, so the dopants aren't dilute. At each depth the learned potential PET-MAD, with an electrostatic term of ours, searched their sites and surroundings, from the undoped film's r²SCAN+rVV10 structure. The dopants stay in the named layers of cations, or for an anion beside them, and anything that only balances their charge may lie about a layer further. The middle is only 2 layers under a face's, so it isn't the bulk. It is both central layers, which dopants may share, so the sign of the vacuum's step there can depend on which the search took. r²SCAN+rVV10 relaxed the lowest few, with every atom free and steps from PET-MAD, and the other functionals' values are single points on the lowest that keeps the phase, or failing that the lowest. For the solution energy the undoped film takes up 2 cations of hexagonal La2O3 and gives off 2 cations of monoclinic HfO2. By our own mark, a doped film keeps its phase if the bonds of the half of its cations that lie furthest from the dopants are, as vectors, within 0.16 Å of the undoped film's on average.", "known_errors": ["r²SCAN+rVV10's segregation energies, against 4 estimated from annealed surfaces (Y in ZrO2 and Al2O3, Ca in MgO and Mg in Al2O3): 143% off on average (our mark is 50%), and 3 are too large in size; 4 of 4 have the right sign. This missed our marks. Their trends across dopants, and the solution energies, are unchecked.", "The crystals' ionisation energies in HSE06, one-shot or self-consistent, against 9 from photoemission on oxides and GaN: 7% off on average (our mark is 10%), and 3 are too large in size; the changes between them are 71% off (mark 50%), and 24 of 27 go the right way. This missed our marks.", "A search with twice the effort, from another seed, found a lower form, by over 0.05 eV a cell, in 3 of 35 of the dopants' depths that keep their phase. The largest gain was 1.05 eV a cell, or 70% of their mean solution energy.", "In PBEsol, Quantum ESPRESSO's energies for each area differ from VASP's by 1.1% on average, in 82 of our bare films.", "On average over the 348 of our bare HfO2 films that had both, one-shot HSE06 differs from self-consistent HSE06 by 0.3% in the energy for each area, +0.05 eV (+0.6%) in the ionisation energy and +0.13 eV (+2.5%) in the gap.", "Another code, our DFT code, with its own PAW files, puts the polar, antipolar and tetragonal crystals' r²SCAN+rVV10 energies over the monoclinic's within 2.1 meV per cation of VASP's, and within 3.5%.", "A dopant's own empty level may be further off. One-shot gaps are wider than self-consistent ones by 10% in TiO2, 32% in CeO2, and within 5% of them in our other compounds that had both.", "A doped film often has several nearly tied forms, and which is lowest can change the vacuum's step by 1 eV, or as much as its whole size."], "thickness_at_the_crystal's_density_nm": 1.69, "segregation_energy_eV_per_La": {"about": "The film's energy with the dopants there, over that with them in its middle.", "in the top layer": {"r²SCAN+rVV10": -1.739, "r²SCAN": -1.721, "PBEsol": -1.584, "LDA": -1.653, "one-shot HSE06": -1.709, "methods_agree_on_the_sign": "yes"}, "in the second layer": {"r²SCAN+rVV10": -0.734, "r²SCAN": -0.734, "PBEsol": -0.677, "LDA": -0.72, "one-shot HSE06": -0.741, "methods_agree_on_the_sign": "yes"}}, "about_the_edges": "Against the vacuum beside each face. The film's own edges are its last filled and first empty levels, wherever in the film they lie.", "the_undoped_film's_own_edges_eV": {"r²SCAN+rVV10": {"top": {"ionisation_energy": 7.18, "electron_affinity": 2.7}, "bottom": {"ionisation_energy": 7.18, "electron_affinity": 2.7}, "gap": 4.48}, "one-shot HSE06": {"top": {"ionisation_energy": 7.93, "electron_affinity": 2.24}, "bottom": {"ionisation_energy": 7.93, "electron_affinity": 2.24}, "gap": 5.69}}, "about_the_sites": "Coordinations are Hoppe's effective ones, with their weighted bond lengths, and charges are Bader's. A vacancy's place is the undoped film's O site that is left over when the others are paired with the doped film's anions. Those often move so that two or more sites share the vacancy, and another of them, a few Å away, could then as well have been given.", "with_the_dopants": {"in the top layer": {"search": "PET-MAD relaxed 797 starts, of which 0 left the phase, and r²SCAN+rVV10 relaxed 1. Of PET-MAD's starts, 1 came from the forms that like dopants or hosts take.", "r²SCAN+rVV10_change_in_the_bonds_far_from_them_A": 0.01, "that_change_in_each_layer_from_the_top_A": [0.54, 0.23, 0.05, 0.02, 0.01, 0.01], "solution_energy_eV_per_La": {"r²SCAN+rVV10": -0.792, "r²SCAN": -0.791, "PBEsol": -0.735, "LDA": -0.793, "one-shot HSE06": -0.831, "methods_agree_on_the_sign": "yes"}, "change_from_the_undoped_film_in_the_top's_vacuum_over_the_bottom's_eV": {"r²SCAN+rVV10": -0.63, "r²SCAN": -0.63, "PBEsol": -0.61, "LDA": -0.63}, "the_film's_own_edges_eV": {"r²SCAN+rVV10": {"top": {"ionisation_energy": 6.37, "electron_affinity": 2.02}, "bottom": {"ionisation_energy": 7.0, "electron_affinity": 2.64}, "gap": 4.36}, "one-shot HSE06": {"top": {"ionisation_energy": 7.12, "electron_affinity": 1.54}, "bottom": {"ionisation_energy": 7.75, "electron_affinity": 2.17}, "gap": 5.58}}, "r²SCAN+rVV10_sites": [{"what": "La", "depth_under_the_top_layer_A": -0.15, "coordination": 5.9, "bond_A": 2.417, "bader_charge_e": 2.17}, {"what": "La", "depth_under_the_top_layer_A": -0.19, "distances_to_those_before_A": [3.87], "coordination": 5.7, "bond_A": 2.426, "bader_charge_e": 2.16}, {"what": "O vacancy", "depth_under_the_top_layer_A": 0.73, "distances_to_those_before_A": [2.05, 3.59]}]}, "in the second layer": {"search": "PET-MAD relaxed 799 starts, of which 2 left the phase, and r²SCAN+rVV10 relaxed 5. Of PET-MAD's starts, 3 came from the forms that like dopants or hosts take. The others ended +0.10, +0.16, +0.22 and +0.22 eV from this one.", "r²SCAN+rVV10_change_in_the_bonds_far_from_them_A": 0.05, "that_change_in_each_layer_from_the_top_A": [0.85, 0.52, 0.2, 0.09, 0.04, 0.02], "solution_energy_eV_per_La": {"r²SCAN+rVV10": 0.213, "r²SCAN": 0.196, "PBEsol": 0.171, "LDA": 0.139, "one-shot HSE06": 0.136, "methods_agree_on_the_sign": "yes"}, "change_from_the_undoped_film_in_the_top's_vacuum_over_the_bottom's_eV": {"r²SCAN+rVV10": -0.89, "r²SCAN": -0.89, "PBEsol": -0.81, "LDA": -0.8}, "the_film's_own_edges_eV": {"r²SCAN+rVV10": {"top": {"ionisation_energy": 6.29, "electron_affinity": 2.48}, "bottom": {"ionisation_energy": 7.18, "electron_affinity": 3.37}, "gap": 3.81}, "one-shot HSE06": {"top": {"ionisation_energy": 7.04, "electron_affinity": 2.1}, "bottom": {"ionisation_energy": 7.93, "electron_affinity": 2.99}, "gap": 4.94}}, "r²SCAN+rVV10_sites": [{"what": "La", "depth_under_the_top_layer_A": 2.87, "coordination": 5.8, "bond_A": 2.385, "bader_charge_e": 2.13}, {"what": "La", "depth_under_the_top_layer_A": 2.78, "distances_to_those_before_A": [3.58], "coordination": 7.3, "bond_A": 2.48, "bader_charge_e": 2.16}, {"what": "O vacancy", "depth_under_the_top_layer_A": 2.34, "distances_to_those_before_A": [2.13, 1.59]}]}, "in the middle": {"search": "PET-MAD relaxed 801 starts, of which 44 left the phase, and r²SCAN+rVV10 relaxed 3. Of PET-MAD's starts, 5 came from the forms that like dopants or hosts take. The others ended +0.13 and +0.23 eV from this one.", "r²SCAN+rVV10_change_in_the_bonds_far_from_them_A": 0.07, "that_change_in_each_layer_from_the_top_A": [0.07, 0.14, 0.44, 0.33, 0.09, 0.04], "solution_energy_eV_per_La": {"r²SCAN+rVV10": 0.947, "r²SCAN": 0.93, "PBEsol": 0.848, "LDA": 0.86, "one-shot HSE06": 0.877, "methods_agree_on_the_sign": "yes"}, "change_from_the_undoped_film_in_the_top's_vacuum_over_the_bottom's_eV": {"r²SCAN+rVV10": -0.11, "r²SCAN": -0.11, "PBEsol": -0.12, "LDA": -0.12}, "the_film's_own_edges_eV": {"r²SCAN+rVV10": {"top": {"ionisation_energy": 7.08, "electron_affinity": 2.64}, "bottom": {"ionisation_energy": 7.19, "electron_affinity": 2.75}, "gap": 4.44}, "one-shot HSE06": {"top": {"ionisation_energy": 7.83, "electron_affinity": 2.15}, "bottom": {"ionisation_energy": 7.94, "electron_affinity": 2.26}, "gap": 5.68}}, "r²SCAN+rVV10_sites": [{"what": "La", "depth_under_the_top_layer_A": 8.48, "coordination": 6.5, "bond_A": 2.392, "bader_charge_e": 2.14}, {"what": "La", "depth_under_the_top_layer_A": 5.8, "distances_to_those_before_A": [3.84], "coordination": 5.8, "bond_A": 2.389, "bader_charge_e": 2.14}, {"what": "O vacancy", "depth_under_the_top_layer_A": 6.47, "distances_to_those_before_A": [4.13, 1.6]}]}}, "r²SCAN+rVV10_structure_with_the_dopants_in_the_top_layer": {"cell_A": [[7.262, 0.0, 0.0], [-3.105, 6.691, 0.0], [0.0, 0.0, 30.4]], "fractional_positions": {"O": "0.2213 0.2997 0.7702; 0.6479 0.6771 0.7630; 0.6124 0.2248 0.7590; 0.1204 0.7537 0.7488; 0.8319 0.0288 0.7124; 0.3630 0.5775 0.6984; 0.7605 0.5196 0.6959; 0.3318 0.2250 0.6790; 0.9865 0.3510 0.6631; 0.5214 0.9795 0.6617; 0.9630 0.8516 0.6553; 0.1830 0.6803 0.6198; 0.5779 0.5288 0.6155; 0.1324 0.1728 0.6057; 0.7579 0.2645 0.5992; 0.7042 0.9096 0.5830; 0.3534 0.0126 0.5725; 0.9012 0.6574 0.5670; 0.3023 0.5051 0.5604; 0.5414 0.3377 0.5266; 0.9416 0.1836 0.5207; 0.4896 0.8287 0.5134; 0.1428 0.9337 0.5046; 0.0569 0.5649 0.4898; 0.7162 0.6726 0.4820; 0.2647 0.3241 0.4737; 0.6641 0.1633 0.4680; 0.9049 0.9972 0.4342; 0.3034 0.8374 0.4288; 0.8507 0.4860 0.4196; 0.5083 0.5939 0.4118; 0.4237 0.2289 0.3973; 0.0810 0.3328 0.3885; 0.6271 0.9776 0.3822; 0.0277 0.8216 0.3757; 0.2640 0.6585 0.3412; 0.6666 0.5073 0.3350; 0.2152 0.1456 0.3277; 0.8596 0.2455 0.3210; 0.8050 0.8877 0.3043; 0.4481 0.9924 0.2996; 0.9840 0.6156 0.2842; 0.3819 0.4814 0.2825; 0.6105 0.3097 0.2469; 0.0351 0.1837 0.2408; 0.5873 0.8058 0.2384; 0.2334 0.9089 0.2298", "La": "0.9764 0.3693 0.7419; 0.4769 0.8870 0.7406", "Hf": "0.4698 0.3910 0.7361; 0.8913 0.7902 0.7241; 0.8146 0.0611 0.6414; 0.2909 0.4582 0.6381; 0.2692 0.9934 0.6366; 0.8569 0.5319 0.6311; 0.6224 0.6483 0.5499; 0.1867 0.7172 0.5455; 0.6558 0.1197 0.5411; 0.2185 0.1968 0.5382; 0.9858 0.3071 0.4556; 0.5519 0.3820 0.4536; 0.0156 0.7784 0.4485; 0.5816 0.8513 0.4462; 0.3508 0.9681 0.3651; 0.9125 0.0373 0.3611; 0.3759 0.4393 0.3557; 0.9450 0.5120 0.3517; 0.7003 0.6126 0.2716; 0.2954 0.7265 0.2690; 0.7574 0.1001 0.2631; 0.2939 0.1620 0.2609"}}, "run_times": ["a crystal's r²SCAN+rVV10 relaxation in VASP, with steps from PET-MAD (12 atoms): 473 s on 16 vCPUs (AMD EPYC).", "a search of the faces with the learned potential PET-MAD, 2 runs (72 atoms): 221 to 235 s each on 16 vCPUs (Intel Xeon).", "a film's r²SCAN+rVV10 relaxation in VASP, with steps from PET-MAD, 10 runs (71 to 72 atoms): 1,377 to 2,235 s each on 16 vCPUs (AMD EPYC, Intel Xeon).", "a search of the dopants' sites with the learned potential PET-MAD, 12 runs (71 atoms): 236 to 618 s each on 32 vCPUs (AMD EPYC, Intel Xeon).", "a search of the dopants' sites with the learned potential PET-MAD, 3 runs (71 atoms): 31 to 98 s each on 8 vCPUs (AMD EPYC, Intel Xeon).", "a film's single points in VASP, in r²SCAN+rVV10, r²SCAN, PBEsol and the LDA, with Bader's charges by critic2, 4 runs (71 to 72 atoms): 1,295 to 3,169 s each on 16 vCPUs (AMD EPYC, Intel Xeon).", "a film's one-shot HSE06 single point in VASP, after one in r²SCAN+rVV10, 4 runs (71 to 72 atoms): 1,487 to 2,117 s each on 32 vCPUs (AMD EPYC).", "a crystal's single points in VASP, in r²SCAN+rVV10, r²SCAN, PBEsol and the LDA, with Bader's charges by critic2, 2 runs (5 to 12 atoms): 186 to 330 s each on 8 vCPUs (AMD EPYC).", "a crystal's one-shot HSE06 single point in VASP, after one in r²SCAN+rVV10, 3 runs (5 to 12 atoms): 135 to 345 s each on 8 vCPUs (AMD EPYC).", "a crystal's r²SCAN+rVV10 relaxation in VASP, with steps from PET-MAD (5 atoms): 461 s on 8 vCPUs (AMD EPYC).", "a crystal's single points in VASP, in r²SCAN+rVV10, r²SCAN, PBEsol and the LDA, with Bader's charges by critic2 (12 atoms): 176 s on 16 vCPUs (AMD EPYC)."]}